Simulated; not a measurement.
{"formula": "LaRh2GeP", "space_group": "P4/nmm", "property": "band gap", "method": {"name": "HSE06, without phonons or spin–orbit coupling", "program": "dft", "known_error": "In our tests HSE06 closed several narrow gaps, of up to 0.3 eV, and an optical one of 0.75 eV. A zero can also be false where the real crystal has a lower symmetry."}, "structure": {"origin_choice": 2, "cell": {"a": 4.172, "c": 10.098}, "sites": [["La", "2c", 0.25, 0.25, 0.2497], ["Rh", "2a", 0.75, 0.25, 0], ["Rh", "2c", 0.25, 0.25, 0.6379], ["Ge", "2b", 0.75, 0.25, 0.5], ["P", "2c", 0.25, 0.25, 0.8693]], "relaxed_in": "r²SCAN", "starting_structure": "a calculated one, made by putting other elements into a structure from the Materials Project or the Crystallography Open Database and relaxing it with the learned potential PET-OMat"}, "values": {"band_gap_eV": 0.0}, "ground_state": {"method": "r²SCAN", "program": "dft", "energy_above_hull_meV_per_atom": 22, "band_gap_eV": 0.0, "magnetic_order": "none"}, "run_times": {"this_property": ["HSE06 single point with band energies (10 atoms, 147 k-points, bands at 8 k-points): 40 s on 16 vCPUs (AMD EPYC)."]}}